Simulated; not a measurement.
{"formula": "Zr9VO20", "space_group": "P1", "property": "band gap", "method": {"name": "HSE06, without phonons or spin–orbit coupling", "program": "dft", "known_error": "In our tests on seven magnetic oxides of Ti or V, HSE06's gap was 0.9 to 2.2 eV wider than the measured one."}, "notes": ["Whether the gap is direct is left open, since the calculated cell is nearly 5 copies of a smaller one, whose bands it folds together.", "Excitations within a partly filled d shell can absorb light far below this gap.", "The remaining notes are on the crystal's structure and ground state.", "r²SCAN+U can choose the wrong magnetic order, or give one to a crystal that really has none.", "A U can give moments to a compound with one d electron that really has none, as it does the metal SrVO₃, and VO₂, whose ions really pair."], "caution": "The crystal's structure or ground state is in some doubt; see the notes after the results.", "values": {"band_gap_eV": 3.19, "gap_type": null, "least_direct_gap_eV": null, "sizes_of_the_largest_moments_within_atomic_spheres_μB": {"V": 0.79}}, "structure": {"cell": {"a": 6.427, "b": 6.939, "c": 8.3, "alpha": 80.92, "beta": 84.92, "gamma": 72.43}, "sites": [["Zr", "1a", 0, 0, 0], ["Zr", "1a", 0.0318, 0.4813, 0.9491], ["Zr", "1a", 0.2327, 0.2732, 0.5598], ["Zr", "1a", 0.3909, 0.594, 0.2152], ["Zr", "1a", 0.4432, 0.0791, 0.1481], ["Zr", "1a", 0.5786, 0.4105, 0.8057], ["Zr", "1a", 0.616, 0.8955, 0.7501], ["Zr", "1a", 0.7966, 0.1853, 0.4125], ["Zr", "1a", 0.8362, 0.6796, 0.3468], ["V", "1a", 0.1647, 0.7742, 0.6116], ["O", "1a", 0.0112, 0.8168, 0.8068], ["O", "1a", 0.0296, 0.6595, 0.1347], ["O", "1a", 0.1173, 0.0344, 0.4837], ["O", "1a", 0.1146, 0.2124, 0.1082], ["O", "1a", 0.1905, 0.6266, 0.431], ["O", "1a", 0.2198, 0.4663, 0.7364], ["O", "1a", 0.3006, 0.051, 0.7471], ["O", "1a", 0.3212, 0.8562, 0.054], ["O", "1a", 0.4003, 0.4161, 0.0213], ["O", "1a", 0.42, 0.2582, 0.34], ["O", "1a", 0.4631, 0.692, 0.6561], ["O", "1a", 0.5148, 0.8125, 0.3076], ["O", "1a", 0.596, 0.2236, 0.6202], ["O", "1a", 0.6412, 0.0562, 0.9395], ["O", "1a", 0.7165, 0.4556, 0.2483], ["O", "1a", 0.7084, 0.6231, 0.8981], ["O", "1a", 0.8078, 0.0145, 0.2203], ["O", "1a", 0.8095, 0.8597, 0.5361], ["O", "1a", 0.9042, 0.2719, 0.8514], ["O", "1a", 0.9103, 0.41, 0.5064]], "relaxed_in": "r²SCAN+U (U = 1 eV on V)", "starting_structure": "a calculated one from the Alexandria database"}, "ground_state": {"method": "r²SCAN+U", "program": "dft", "energy_above_hull_meV_per_atom": 48, "band_gap_eV": 1.51, "magnetic_order": "ferromagnetic", "kind_of_order_is_decided_in_this_method": false}, "notes_on_the_results": {"notes": ["The remaining notes are on the crystal's structure and ground state.", "The magnetic order is undecided, since the lowest states are too close to rank with confidence."]}, "run_times": {"this_property": ["HSE06 single point with band energies (30 atoms, 24 k-points, bands at 1 k-point, spin-polarised): 2.1 min on 16 vCPUs (AMD EPYC)."]}}